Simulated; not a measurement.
{"formula": "CuAu5Ge", "space_group": "C2/c", "property": "electric field gradients and quadrupole couplings", "method": {"name": "r²SCAN", "program": "dft", "known_error": "These runs use's own PAW data, which differ from the ground state's."}, "notes": ["The gradients are for atoms at rest. Vzz is the tensor's principal value of largest size. A coupling is the size of eQVzz/h, for the isotope's tabulated quadrupole moment Q (Stone, IAEA, INDC(NDS)-0833, 2021). A site's number counts its element's sites in the structure's order.", "Spin–orbit coupling is left out, which can move the gradients at and beside Au. In our tests it moved some heavy elements' by next to nothing, and Bi's in Bi₂Se₃ by over half."], "caution": "Some of these results are doubtful; see the notes after them.", "structure": {"cell": {"a": 10.503, "b": 5.454, "c": 8.793, "beta": 103.85}, "sites": [["Cu", "4a", 0, 0, 0], ["Au", "4e", 0, 0.2835, 0.25], ["Au", "8f", 0.1386, 0.4011, 0.0053], ["Au", "8f", 0.2254, 0.1728, 0.6752], ["Ge", "4e", 0, 0.7929, 0.25]], "relaxed_in": "r²SCAN", "starting_structure": "a calculated one from the Alexandria database"}, "values": {"sites": {"Cu": {"Vzz_1e21_V_per_m2": -2.15, "asymmetry": 0.47, "isotope": "63Cu", "quadrupole_coupling_size_MHz": 11.5, "highest_NQR_line_MHz": 5.93}, "Au1": {"Vzz_1e21_V_per_m2": 4.82, "asymmetry": 0.14, "Vzz_axis": "along b (towards a neighbouring Ge)", "isotope": "197Au", "quadrupole_coupling_size_MHz": 63.7, "highest_NQR_line_MHz": 32.0}, "Au2": {"Vzz_1e21_V_per_m2": 6.51, "asymmetry": 0.49, "Vzz_axis": "towards a neighbouring Au", "isotope": "197Au", "quadrupole_coupling_size_MHz": 86.1, "highest_NQR_line_MHz": 44.7}, "Au3": {"Vzz_1e21_V_per_m2": -6.93, "asymmetry": 0.35, "Vzz_axis": "at 40° to its shortest bond (to Ge)", "isotope": "197Au", "quadrupole_coupling_size_MHz": 91.6, "highest_NQR_line_MHz": 46.7}, "Ge": {"Vzz_1e21_V_per_m2": -7.44, "asymmetry": 0.2, "isotope": "73Ge", "quadrupole_coupling_size_MHz": 35.3, "highest_NQR_line_MHz": 5.86}}}, "ground_state": {"method": "r²SCAN", "program": "dft", "energy_above_hull_meV_per_atom": 89, "magnetic_order": "none"}, "notes_on_the_results": {"notes": ["At Au1, a coarser mesh of k-points changes the gradient by 7%.", "By Löwdin's projections in the DFT code, Au1's d orbitals hold 9.71 electrons, and dxy + dx²−y² − (dxz + dyz)/2 − dz² is +0.08, with z along the axis of Vzz; Au2's d orbitals hold 9.73 electrons, and dxy + dx²−y² − (dxz + dyz)/2 − dz² is −0.06, with z along the axis of Vzz; Au3's d orbitals hold 9.73 electrons, and dxy + dx²−y² − (dxz + dyz)/2 − dz² is +0.04, with z along the axis of Vzz. These counts move charge from anions to cations, so they compare only between sites with like neighbours, and to about 0.03 electron. A positive imbalance makes Vzz more positive, but uneven p orbitals, which aren't counted, often outweigh it.", "The gradient at Au1, Au2 and Au3 is less sure than the known error says. Those of linear gold(I) were 11 to 38% too small, and those of square-planar gold(III) up to 1.9 mm/s off, most of all where the measured one is near zero.", "At Cu and Ge, a coarser mesh of k-points may change the gradient by up to a quarter, or by 0.04 × 10²¹ V/m² where it is small."]}, "run_times": {"this_property": ["r²SCAN single point with electric field gradients (14 atoms, 810 k-points): 49 s on 16 vCPUs (Intel Xeon).", "r²SCAN single point with electric field gradients on a coarser k-mesh as a check (14 atoms, 405 k-points): 2.8 min on 4 vCPUs (Intel Xeon).", "r²SCAN single point (14 atoms, 384 k-points): 58 s on 16 vCPUs (Intel Xeon).", "Together these used 40 vCPU-minutes."]}}